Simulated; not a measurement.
{"formula": "Tl2Co3Br8", "space_group": "C2/m", "property": "refractive index and optical absorption", "method": {"name": "r²SCAN+U+rVV10 by independent particles, moved to HSE06's gap, without excitons, local fields, phonons or spin–orbit coupling", "program": "dft", "known_error": "We have no test on magnets, and in our tests on 54 other crystals with direct gaps over 1.2 eV, it missed the refractive index measured below the gap by 3% on average."}, "notes": ["In a magnet one shift for all transitions is crude, and those within an ion's own shell, which colour many such crystals, are missing. If p, d or f levels of Tl form a band edge, spin–orbit coupling mixes them, which can brighten a weak or forbidden transition, though not one that parity forbids, and can shrink the spread between polarisations.", "Spin–orbit coupling, which is left out, narrows the band gap by an estimated 0.05 eV, and may move the onsets by as much.", "The onsets share the error of HSE06's gap. In our tests on 44 magnetic insulators of 3d metals, HSE06 missed the measured gap, mostly an edge of absorption, by 0.7 eV on average, and was usually too wide.", "The remaining notes are on the crystal's structure and ground state.", "In our tests on five chlorides and bromides, the gap in r²SCAN with a U was up to 1.5 eV too narrow.", "r²SCAN+U+rVV10 can choose the wrong magnetic order, or give one to a crystal that really has none."], "structure": {"cell": {"a": 15.698, "b": 7.655, "c": 6.679, "beta": 106.16}, "sites": [["Tl", "4i", 0.2608, 0, 0.8331], ["Co", "2a", 0, 0, 0], ["Co", "4h", 0, 0.2549, 0.5], ["Br", "4i", 0.0968, 0, 0.396], ["Br", "4i", 0.3961, 0, 0.5524], ["Br", "8j", 0.0917, 0.2389, 0.8877]], "relaxed_in": "r²SCAN+U+rVV10 (U = 2.3 eV on Co)", "starting_structure": "a calculated one from the Alexandria database"}, "values": {"refractive_index_at_long_wavelengths": 2.04, "electronic_permittivity": 4.14, "refractive_index_at_589_nm": 2.11, "refractive_index_at_589_nm_by_polarisation": {"along b": 2.07, "at 4° from c": 2.09, "nearly perpendicular to the bc plane": 2.17}, "birefringence_at_long_wavelengths": 0.077, "birefringence_at_589_nm": 0.094, "abbe_number": 18, "onset_of_direct_absorption_at_1_per_μm_eV": 3.24, "onset_above_band_gap_eV": 0.17, "onset_of_direct_absorption_at_10_per_μm_eV": 4.05, "direct_absorption_at_589_nm_per_μm": 0, "efficiency_of_an_ideal_solar_cell_0.5_μm_thick_by_direct_absorption_percent": 2.4}, "ground_state": {"method": "r²SCAN+U+rVV10", "program": "dft", "energy_above_hull_meV_per_atom": 51, "magnetic_order": "antiferromagnetic"}, "notes_on_the_results": {"notes": ["Every transition is moved up by 0.79 eV, which makes the least direct gap 3.19 eV, as in HSE06. The band gap in HSE06 is 3.08 eV, and without phonons nothing is absorbed between the two.", "The transition across r²SCAN+U+rVV10's least direct gap is weak: its Kane energy 2|p|²/m is 0.03 eV, as a mean over polarisations. The first transition at that point whose mean Kane energy is 1 eV or more lies 2.06 eV higher.", "Some polarisation reaches 1 per μm at 3.22 eV, and at 3.42 eV all of them do, a spread of 0.20 eV. The first polarisation lies perpendicular to the bc plane and the last at 5° from b, 88° apart.", "Up to 10 eV, the mean ε₂, smoothed by 0.1 eV, has peaks of 4.9 at 5.8 eV and 5.2 at 6.9 eV.", "Sunlight (AM1.5G) offers 1.5 mA/cm² above the band gap of 3.08 eV, of which a film 500 nm thick on a mirror, with no reflection at its front, absorbs 0.9 by direct transitions. With only the radiative loss of a perfect absorber with that gap, a film's efficiency would be 2.4%."]}, "run_times": {"this_property": ["HSE06 single point with band energies (26 atoms, 12 k-points, bands at 8 k-points, spin-polarised): 88 s on 32 vCPUs (Intel Xeon).", "r²SCAN+U+rVV10 single point with independent-particle optics (26 atoms, 64 k-points, 298 bands, k·p interpolation between the k-points, spin-polarised): 5.5 min on 16 vCPUs (Intel Xeon).", "r²SCAN+U+rVV10 single point with independent-particle optics (26 atoms, 64 k-points, 1 k-point for the optics, 79 empty bands, spin-polarised): 3.3 min on 16 vCPUs (Intel Xeon).", "Together these used 3.1 vCPU-hours."]}}